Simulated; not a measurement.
{"step": "SiCl2CH2CHCH2* → CH2CHCH2* + SiCl2*", "face": "CoSi₂(110)", "about": "Part of a network of reactions for the thermal atomic layer deposition of CoSi2 on itself. The slab was cut from the crystal at rev-vdW-DF2's lattice (a = 5.349 Å), and is 7.6 Å thick, with its lowest 60% of atoms held and Co and Si outermost. In rev-vdW-DF2 its surface energy is 16% above that of the lowest face that was tried, (111), at chemical potentials midway between those of the film's equilibria with its two neighbouring solids. In rev-vdW-DF2's tests of this slab with Cl, CO and an adatom, a finer k-mesh than the energies' moved an energy of adsorption by up to 0.03 eV (1.8%), a wider cell (where the site was the same) by 0.02 eV (1.3%), and more held layers by 0.03 eV (1.8%), where the percentages are of those energies' mean size.", "method": "Plane-wave PAW DFT in our DFT code. rev-vdW-DF2 made the structures and vibrations, from starts that learned potentials proposed, and r²SCAN+rVV10, optB88-vdW and RPBE are single points on those structures. optB88-vdW is close kin to rev-vdW-DF2, so their agreement shows little, and RPBE has no dispersion, so it binds large fragments too weakly. A star marks what is adsorbed. Each fragment is alone in its cell on a clean face, where a film that grows is crowded and rough. Energies are electronic, with no zero-point energy unless they say so. The slab is Co30Si60, with its lowest 54 atoms held, in a cell of 1.21 nm² by 25 Å, with a dipole correction. Its k-mesh is 2×2 shifted for structures and 3×3 shifted for energies, which are extrapolated from a Gaussian smearing of 0.2 eV. Each energy had a search for lower electronic states. rev-vdW-DF2's also tested for a magnet, and the other methods have spin only where it found one. Wavenumbers are with the slab held still, so by the reduced mass the stretch of a bond to one of its atoms is too low, by up to about half where that atom is much the lighter. Reactants and products are each at their lowest found, and apart, from runs that aren't among those timed here. Atoms count as bonded within 1.22 times the sum of their covalent radii plus 0.1 Å, and hollows of different stacking aren't told apart.", "search": "The learned potential PET-MAD began 18 scans and 40 guesses with the bonds half made, and refined the lowest, which it also tried at 24 other places. Another learned potential climbed from 32 copies of the lowest tops. DFT tried 3 of the lowest paths, and a lower one may exist. Moves between sites and conformers are taken to be faster than the step. One calculator jumped between all these structures, which is the likely cause of any warning on its trajectory's energy.", "known_errors": ["Against 15 barriers of small molecules on Ru, Rh, Ir and NiAl, derived from measurements (three are those of functionals that match molecular beams, one of them RPBE), the mean absolute error was 0.41 eV (46% of the mean size) in rev-vdW-DF2, 0.50 (55%) in r²SCAN+rVV10, 0.35 (39%) in optB88-vdW and 0.16 (18%) in RPBE. On average rev-vdW-DF2 put the 7 from the gas 0.56 eV (77%) too low, the 5 splittings on the surface 0.29 eV (31%) too low and the 3 recombinations 0.28 eV (22%) too high. In rev-vdW-DF2, 29 differences between them of over 0.2 eV (0.87 on average) were 58% off, and 86% had the right sign. So rev-vdW-DF2 missed our pass mark (0.2 eV and 25%, with differences under 50% off and 85% right in sign). RPBE met it. Trends between faces are barely tested. No measured case had a halogen, a precursor or a large ligand, or was on Mo or a silicide.", "A random 162 steps were searched again on PET-MAD alone, about three times as hard and from another seed. In rev-vdW-DF2 its top was over 0.1 eV lower (about 14% of a typical barrier) in 24, and that much higher in 11. Only 10 of the lower ones were converged saddles that lead to the products, and those were at most 0.5 eV lower.", "As a test of the program alone, VASP made r²SCAN+rVV10 single points on the same structures for 1099 steps of smaller fragments without spin. Its barriers differed from our DFT code's by a mean 0.004 eV (0.6% of their mean size), and by at most 0.03."], "outcome": "The top is a saddle that was converged on DFT's forces, with a negative curvature along its mode. DFT relaxations from its two sides gave the structures before and after it. Those could stop at 0.05 eV/Å, so either may be a shelf and no true minimum.", "top_above_the_reactants_eV": {"rev-vdW-DF2": 1.14, "r²SCAN+rVV10": 1.13, "optB88-vdW": 1.2, "RPBE": 1.11, "range": "0.09 eV, 8% of their mean size (0.07 eV without RPBE)"}, "reaction_energy_eV": {"rev-vdW-DF2": 0.62, "r²SCAN+rVV10": 0.52, "optB88-vdW": 0.71, "RPBE": 0.47, "range": "0.24 eV, 41% of their mean size (0.19 eV without RPBE)", "signs": "agree"}, "rates": {"about": "By transition-state theory, at kT/h over the highest in free energy of the top and the two sides, with no tunnelling, diffusion or count of equivalent paths. Where two fragments meet, a constant is per site, and is to be multiplied by both coverages. The adsorbate's atoms vibrate harmonically on a rigid slab, with imaginary modes and those under 50 cm⁻¹ raised to that, which understates the entropy of what is loosely bound.", "°C": [200, 300, 400], "forward": {"rev-vdW-DF2_zero_point_change_to_the_top_eV": -0.04, "rev-vdW-DF2_prefactor_over_the_top_at_300_°C_per_s": "5.3e+12", "log10_rate_constant_per_s": {"rev-vdW-DF2": [0.9, 3.0, 4.5], "r²SCAN+rVV10": [1.1, 3.1, 4.6], "optB88-vdW": [0.3, 2.5, 4.0], "RPBE": [1.3, 3.3, 4.7], "range": [1.0, 0.8, 0.7], "range_without_RPBE": [0.8, 0.6, 0.6]}}, "backward": {"rev-vdW-DF2_zero_point_change_to_the_top_eV": -0.01, "rev-vdW-DF2_prefactor_over_the_top_at_300_°C_per_s": "1.0e+12", "log10_rate_constant_per_s": {"rev-vdW-DF2": [6.5, 7.5, 8.1], "r²SCAN+rVV10": [5.6, 6.7, 7.5], "optB88-vdW": [6.9, 7.8, 8.4], "RPBE": [5.3, 6.5, 7.3], "range": [1.6, 1.3, 1.1], "range_without_RPBE": [1.3, 1.1, 0.9]}}}, "in_rev-vdW-DF2": {"apart": {"SiCl2CH2CHCH2*": "C to 1 Si (×2); Si to 1 Co", "CH2CHCH2*": "C to 1 Co and 1 Si; C to 1 Co; C to 1 Si", "SiCl2*": "Si to 1 Co and 1 Si"}, "along_the_path": {"before": {"eV_against_the_top_on_the_structures_mesh": -0.97, "parting_C6–Si9_Å": 1.89, "bonded": "C to 1 Si (×2); Si to 1 Co"}, "top": {"eV_against_the_top_on_the_structures_mesh": 0.0, "parting_C6–Si9_Å": 2.74, "bonded": "C to 1 Si (×2); C to 1 Co; Si to 1 Co and 1 Si"}, "after": {"eV_against_the_top_on_the_structures_mesh": -0.01, "parting_C6–Si9_Å": 2.96, "bonded": "C to 1 Si (×2); C to 1 Co; Si to 1 Co and 1 Si"}}, "at_the_top": {"bonds_to_the_slab_Å": {"C1–Si(s)": [1.94], "C4–Si(s)": [1.9], "C6–Co(s)": [2.15], "Si9–Co(s)": [2.19], "Si9–Si(s)": [2.38]}, "own_bonds_Å": {"C1–C4": 1.52, "C4–C6": 1.53, "Si9–Cl10": 2.09, "Si9–Cl11": 2.07}, "bader_charge_e": -1.27, "bader_charges_e": {"C1": -0.61, "C4": -0.59, "C6": -0.21, "Si9": 1.53, "Cl10": -0.73, "Cl11": -0.73}, "work_function_eV": {"clean": 5.09, "with_it": 4.99}, "d_band_centre_of_the_bonded_atoms_when_clean_eV": -1.17, "largest_move_of_a_slab_atom_Å": 0.36, "wavenumbers_cm-1": "44i 47 59 85 127 138 148 206 241 252 325 429 493 502 533 569 655 676 875 962 1026 1038 1075 1134 1163 1242 1368 1377 2907 2912 2937 2960 2975", "structure_Å": "C1 0.00 0.00 1.79; H2 0.15 -1.04 2.11; H3 -0.70 0.47 2.50; C4 1.33 0.73 1.70; H5 2.09 0.33 2.39; C6 1.24 2.26 1.81; H7 1.44 2.60 2.83; H8 0.21 2.58 1.57; Si9 3.19 4.18 1.97; Cl10 1.96 5.20 3.31; Cl11 4.79 3.61 3.16; Si(s) -0.81 -0.06 0.03; Si(s) 2.03 0.76 -0.07; Co(s) 2.42 3.11 0.22; Si(s) 3.09 5.52 0.01"}}, "run_times": ["a search for a fragment's poses with the learned potential PET-MAD (101 atoms): 1,029 s on 16 vCPUs (AMD EPYC).", "a search for a step's saddles with the learned potential PET-MAD (101 atoms): 1,495 s on 16 vCPUs (AMD EPYC).", "rev-vdW-DF2 search for a saddle and its ends in our DFT code, with the learned potential PET-MAD choosing the steps, 2 runs (101 atoms): 423 to 857 s each on 16 vCPUs (AMD EPYC, Intel Xeon).", "rev-vdW-DF2 relaxation of a slab in our DFT code (90 atoms): 25 s on 16 vCPUs (AMD EPYC).", "rev-vdW-DF2 single point on a slab in our DFT code, with a search for lower electronic states, 3 runs (90 to 101 atoms): 59 to 675 s each on 16 vCPUs (AMD EPYC, Intel Xeon).", "r²SCAN+rVV10 single point on a slab in our DFT code, with a search for lower electronic states, 2 runs (90 to 101 atoms): 132 to 162 s each on 16 vCPUs (AMD EPYC, Intel Xeon).", "optB88-vdW single point on a slab in our DFT code, with a search for lower electronic states, 2 runs (90 to 101 atoms): 154 to 178 s each on 16 vCPUs (Intel Xeon).", "RPBE single point on a slab in our DFT code, with a search for lower electronic states, 2 runs (90 to 101 atoms): 38 to 51 s each on 16 vCPUs (AMD EPYC).", "searches for saddles and their ends with a learned potential, and not DFT (101 atoms): 32 s on one shared H100.", "rev-vdW-DF2 force constants of an adsorbate by finite differences in our DFT code, 2 runs (101 atoms): 737 to 909 s each on 16 vCPUs (AMD EPYC)."]}